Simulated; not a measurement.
{"molecule": "BCl2(hfac)", "what": "The cross section and rate for the ionisation of dichloro(hexafluoroacetylacetonato)borane by electrons, with its polarisability, in the gas", "formula": "C5HBCl2F6O2", "ligands": {"hfac": "hexafluoroacetylacetonato"}, "about": "Each species is calculated as one molecule in vacuum, in its lowest form found. Molecules are chosen to fill series, and some have never been made.", "series": ["The ions of MCl2(hfac), in the gas", "The ions of BCl2X, in the gas"], "method": {"structure": "The lowest form found of the neutral, a singlet, from starts that the learned potential OrbMol-v2 proposed. It was relaxed in ωB97X-D3(BJ), in PySCF.", "cross_section": "The binary-encounter-Bethe (BEB) model of Kim and Rudd (Phys. Rev. A 50, 3954), a formula with no fitted constant, on the binding and kinetic energies of Hartree–Fock orbitals from PySCF 2.15.1. Those are in def2-TZVP. The level with the largest share (95%) of the orbital that ωB97X-D3(BJ)'s ion lacks is moved to ωB97M-V's vertical ionisation energy, as is any that lies above that, and the others keep Hartree–Fock's energies, which are often too deep. The rates depend strongly on those levels, so they're rougher than the peak. It's the total over all the ions that a collision gives, but leaves out excitation followed by autoionisation. Orbitals of like energies are listed together. Atoms beyond Ne have that basis uncontracted, and SBKJC core potentials, after Huo and Kim (Chem. Phys. Lett. 319, 576). Ionisation from those cores is left out.", "on_G₀W₀'s_levels": "The same sum, on ωB97X-D3(BJ)'s orbitals in that basis, with their binding energies from PySCF's G₀W₀ (density-fitted, by analytic continuation), and with no level moved. Each estimates a band of the photoelectron spectrum, without spin–orbit coupling, though beyond about 20 eV a real band often breaks up into satellites. Levels that DFT puts deeper than 40 eV only keep DFT's energies, and are marked so. A level's make-up is Löwdin's, in the free atoms' orbitals.", "dipole_and_polarisability": "ωB97M-V without its VV10 term, in PySCF, with all electrons in x2c-TZVPPall and diffuse functions. The polarisability is the electronic part alone, from the dipole in small static fields."}, "checks_against_measurements": ["On 13 measured peak cross sections of main-group molecules (etchants, CO2 and halides of Si, Ga, Ge and Sn), BEB on Hartree–Fock's levels is off by a mean of 1.54 Å² (20.6%), and it misses the limits that were set beforehand (20% in values, 50% in their differences, and 85% of those with the right sign). Its mean signed error is -9.8%, and its largest is 3.71 Å². Its differences between related molecules are 38% off, and 10 of the 11 that are clearly not zero have the right sign. On those 13, BEB on G₀W₀'s levels is off by 22.7%, and misses the limits too. On 7 more (alcohols, oxides of nitrogen and C2H2), which are too few to judge, the two are off by 12.5% and 20.6%, or 16.1% and 19.5% with a rough value for SiMe4.", "The rates, and the cross sections away from the peak, aren't checked.", "On 240 measured photoelectron bands up to 20 eV, of 50 small closed-shell molecules with no metal (matched in order), G₀W₀ is off by a mean of 0.24 eV (1.6%) and at most 1.0 eV, which passes the limit of 3% that was set beforehand. On 58 measured first bands of closed shells, many with heavy atoms, G₀W₀ is off by a mean of 0.15 eV (1.3%) and at most 0.5 eV, which passes the limit of 3% that was set beforehand. Radicals' aren't checked.", "On 16 measured polarisabilities (of hydrides, halides, three metallocenes and OsO4), ωB97M-V is off by a mean of 0.31 Å³ (3.6%), which passes the limit of 6% that was set beforehand, as do its trends. It had no case like this one, so this counts as unchecked."], "vertical_ionisation_energy_eV": {"ωB97M-V": 10.89, "PBE0-D3(BJ)": 10.5, "r²SCAN-D4": 10.24, "B2GP-PLYP-D3(BJ)": 10.91}, "Hartree–Fock_orbitals_[binding_eV,kinetic_eV,electrons]": [[11.7, 27.2, 2, "moved to the ionisation energy"], [11.9, 39.3, 2], [12.2, 24.9, 2], [12.7, 25.7, 4], [14.6, 27.6, 2], [15.0, 66.8, 2], [16.1, 32.7, 2], [17.0, 58.2, 2], [17.6, 58.9, 2], [18.3, 64.2, 2], [18.4, 72.4, 2], [19.0, 68.2, 2], [19.0, 93.6, 4], [19.4, 89.9, 6], [19.6, 74.5, 2], [20.5, 81.7, 8], [21.0, 58.0, 2], [21.8, 57.3, 2], [22.9, 65.4, 2], [23.3, 63.9, 2], [23.8, 72.8, 8], [25.5, 61.0, 2], [26.1, 71.3, 2], [28.5, 65.1, 2], [29.3, 15.5, 2], [29.7, 61.8, 2], [30.3, 20.4, 2], [32.0, 46.8, 2], [40.7, 73.6, 2], [41.7, 67.5, 2], [45.8, 104.9, 8], [48.4, 91.0, 4], [211.1, 297.0, 2], [310.3, 435.9, 6], [314.8, 436.5, 4], [562.4, 794.3, 4], [718.0, 1013.4, 12]], "BEB_cross_section_Å²": {"12 eV": 0.136, "15 eV": 1.4, "20 eV": 4.22, "30 eV": 10.5, "50 eV": 17.7, "70 eV": 20.4, "100 eV": 21.3, "200 eV": 18.7, "500 eV": 11.9, "1000 eV": 7.49}, "its_peak": {"eV": 100, "Å²": 21.3}, "BEB_rate_coefficient_for_Maxwellian_electrons_m³_per_s": {"kT = 2 eV": {"value": 1.9e-16, "with_the_methods'_highest_and_lowest_ionisation_energies": [1.9e-16, 2.3e-16]}, "kT = 3 eV": {"value": 2e-15, "with_the_methods'_highest_and_lowest_ionisation_energies": [2e-15, 2.2e-15]}, "kT = 5 eV": {"value": 1.6e-14, "with_the_methods'_highest_and_lowest_ionisation_energies": [1.6e-14, 1.7e-14]}, "kT = 10 eV": {"value": 1e-13, "with_the_methods'_highest_and_lowest_ionisation_energies": [1e-13, 1.1e-13]}}, "on_G₀W₀'s_levels": {"G₀W₀_levels_[binding_eV,kinetic_eV,electrons,make-up]": [[11.1, 27.0, 2, "95% Cl 3p"], [11.3, 44.8, 2, "45% C 2p, 33% O 2p"], [11.5, 25.2, 2, "97% Cl 3p"], [12.0, 27.0, 4, "90% Cl 3p"], [13.2, 69.2, 2, "50% O 2p, 25% C 2p"], [13.8, 29.8, 2, "60% Cl 3p, 20% C 2p"], [14.9, 57.5, 2, "28% F 2p, 22% Cl 3p"], [15.2, 47.8, 2, "32% Cl 3p, 25% O 2p"], [16.0, 83.6, 6, "67% F 2p, 23% O 2p"], [16.3, 74.1, 2, "64% F 2p"], [16.3, 96.6, 2, "100% F 2p"], [16.8, 88.8, 4, "90% F 2p"], [16.9, 77.5, 4, "66% F 2p"], [17.7, 49.9, 2, "38% O 2p, 29% C 2p"], [17.8, 83.4, 8, "93% F 2p"], [18.5, 49.6, 2, "28% C 2p, 24% O 2p"], [19.3, 57.9, 2, "52% C 2p, 28% F 2p"], [20.2, 63.2, 2, "37% O 2p, 27% F 2p"], [21.2, 59.6, 2, "36% F 2p, 30% C 2p"], [21.3, 74.9, 6, "67% F 2p"], [21.5, 70.5, 2, "56% F 2p, 20% C 2p"], [22.6, 64.0, 2, "35% F 2p, 23% O 2p"], [23.3, 75.4, 2, "48% F 2p"], [24.8, 15.7, 2, "78% Cl 3s, 20% B 2p"], [24.9, 64.7, 2, "28% C 2p, 27% F 2p"], [25.7, 23.0, 2, "61% Cl 3s"], [25.9, 62.1, 2, "31% C 2p, 28% C 2s"], [27.3, 46.2, 2, "44% C 2s, 22% C 2p"], [34.4, 74.8, 2, "59% O 2s"], [35.3, 67.8, 2, "53% O 2s"], [39.2, 105.2, 8, "81% F 2s"], [40.8, 89.2, 4, "67% F 2s, 22% C 2s", "DFT's"], [190.4, 296.6, 2, "99% B 1s", "DFT's"], [283.7, 435.4, 6, "99% C 1s", "DFT's"], [287.9, 435.9, 4, "100% C 1s", "DFT's"], [525.9, 793.7, 4, "100% O 1s", "DFT's"], [676.0, 1012.8, 12, "100% F 1s", "DFT's"]], "BEB_cross_section_Å²": {"12 eV": 0.209, "15 eV": 1.83, "20 eV": 5.72, "30 eV": 13.4, "50 eV": 21.5, "70 eV": 24.3, "100 eV": 25.0, "200 eV": 21.6, "500 eV": 13.7, "1000 eV": 8.54}, "its_peak": {"eV": 94, "Å²": 25.1}, "BEB_rate_coefficient_for_Maxwellian_electrons_m³_per_s": {"kT = 2 eV": 2.6e-16, "kT = 3 eV": 2.6e-15, "kT = 5 eV": 2.1e-14, "kT = 10 eV": 1.3e-13}, "agreement": "Its first level, at 11.13 eV, is 2% above ωB97M-V's vertical ionisation energy without its spin–orbit shift. Its peak is 18% above that on Hartree–Fock's levels, and its rate at kT = 3 eV is 33% above theirs."}, "in_ωB97M-V": {"dipole_moment_D": 4.41, "mean_polarisability_Å³": 16.9}, "atoms_in_ωB97X-D3(BJ)_Å": "B 0.000 0.000 0.000; Cl 0.879 1.303 0.857; Cl -1.777 -0.129 0.334; F -0.939 0.253 -4.031; C 0.167 -0.446 -3.776; F 0.164 -1.548 -4.538; F 1.233 0.292 -4.099; C 0.227 -0.816 -2.283; O 0.171 0.188 -1.504; C 0.394 -2.131 -1.858; C 0.673 -2.285 -0.503; C 1.122 -3.635 0.086; F 2.318 -3.503 0.664; F 1.209 -4.568 -0.871; F 0.239 -4.045 1.001; O 0.632 -1.343 0.350; H 0.443 -2.962 -2.556", "run_times": ["ωB97X-D3(BJ) relaxations of a neutral species, with its vibrations, and its single points in four functionals and with spin–orbit coupling, and its ions at that structure, its Hartree–Fock orbitals and its dipole in small fields, in PySCF (17 atoms): 1,973 s on 16 vCPUs (Intel Xeon).", "ωB97X-D3(BJ) single points of a neutral and its cation, with the neutral's Hartree–Fock orbitals and G0W0 levels, in PySCF (17 atoms): 443 s on 16 vCPUs (AMD EPYC)."]}